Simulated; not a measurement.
{"formula": "K2AsP2", "space_group": "Fmmm", "property": "Bader charges", "method": {"name": "r²SCAN+rVV10, with Bader's analysis of the density", "program": "our DFT code", "known_error": "In our tests on over 100 crystals, our DFT code's and VASP's mean charges of an element differed by 0.01 e in the median, and by about 0.3 e at most, in perchlorates, where our DFT code's match a calculation with all the electrons."}, "notes": ["A Bader charge is not an oxidation state: in a salt it's usually smaller, and in an alloy it also counts how the atoms share the space.", "Our own script averages the atoms' charges, and gives any maximum of the density on a bond between two like atoms of a non-metal or metalloid to those atoms."], "caution": "The crystal's structure or ground state is in some doubt; see the notes after the results.", "structure": {"cell": {"a": 8.694, "b": 9.416, "c": 14.147}, "sites": [["K", "8f", 0.25, 0.25, 0.25], ["K", "8h", 0, 0.2299, 0], ["As", "8i", 0, 0, 0.3406], ["P", "16n", 0.2247, 0, 0.4241]], "relaxed_in": "r²SCAN+rVV10", "starting_structure": "a calculated one from the Open Quantum Materials Database"}, "values": {"mean_charges_e": {"K": 0.79, "As": -0.41, "P": -0.58}, "mean_basin_volumes_Å3": {"K": 22.3, "As": 35.7, "P": 32.3}}, "ground_state": {"method": "r²SCAN+rVV10", "program": "our DFT code", "energy_above_hull_meV_per_atom": 15, "magnetic_order": "none"}, "notes_on_the_results": {"notes": ["The remaining notes are on the crystal's structure and ground state.", "At its size, the gap in r²SCAN+rVV10 is typically 20 to 40% too narrow, by our tests, and can be under half the real one."]}, "run_times": {"this_property": ["Our DFT code, r²SCAN+rVV10 single point with Bader charges (10 atoms, 147 k-points): 29 s on 4 vCPUs (Intel Xeon)."]}}